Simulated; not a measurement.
{"formula": "CaAl2O4", "space_group": "P2_1/c", "property": "spin–orbit splittings at the band edges", "method": {"name": "r²SCAN with spin–orbit coupling", "program": "dft", "known_error": "In our tests on 11 semiconductors with no atom heavier than tellurium, r²SCAN's split-off energies were typically 5% under the measured ones (in Carrier and Wei, arXiv:cond-mat/0403409), while its gaps are usually too narrow, and its spin splittings have had only one test against measurement (Sakano et al., arXiv:1205.3005)."}, "notes": ["The bands, and so the gap, were made self-consistent with spin–orbit coupling, with no atom moved.", "The crystal has an inversion, which with time reversal keeps every level twofold, so no band's spins are split.", "Coordinates of k are in the reciprocal axes of the conventional cell.", "The remaining notes are on the crystal's structure and ground state.", "The measured crystal that matches it was made under high pressure, and may be only metastable at normal pressure.", "A real form can lie above another if it is made at high pressure or temperature. DFT can also misrank two forms, as r²SCAN puts rutile above anatase, and hcp Co above bcc.", "The gap in r²SCAN is typically 20 to 30% too narrow, by our tests."], "caution": "The crystal's structure or ground state is in some doubt; see the notes after the results.", "structure": {"cell": {"a": 7.937, "b": 8.604, "c": 10.274, "beta": 94.99}, "sites": [["Ca", "4e", 0.0008, 0.2141, 0.128], ["Ca", "4e", 0.4653, 0.2413, 0.1461], ["Al", "4e", 0.1787, 0.5559, 0.1388], ["Al", "4e", 0.2255, 0.0591, 0.3682], ["Al", "4e", 0.2934, 0.6081, 0.6162], ["Al", "4e", 0.304, 0.0976, 0.8901], ["O", "4e", 0.0212, 0.5156, 0.8301], ["O", "4e", 0.151, 0.7424, 0.0726], ["O", "4e", 0.2147, 0.0654, 0.0393], ["O", "4e", 0.23, 0.2442, 0.2921], ["O", "4e", 0.2712, 0.0777, 0.5376], ["O", "4e", 0.2844, 0.5752, 0.2974], ["O", "4e", 0.3495, 0.5665, 0.7824], ["O", "4e", 0.4886, 0.6578, 0.5612]], "relaxed_in": "r²SCAN", "starting_structure": "a measured one from the Crystallography Open Database"}, "values": {"r²SCAN_gap_without_the_coupling_eV": 5.25, "r²SCAN_gap_with_the_coupling_eV": 5.25, "valence_top_at": "near k = (0, 0.33, 0)", "conduction_bottom_at": "Γ", "valence_spin_splitting_meV": 0, "valence_spin_splitting_coefficient_α_eV_Å": 0, "conduction_spin_splitting_meV": 0, "conduction_spin_splitting_coefficient_α_eV_Å": 0}, "ground_state": {"method": "r²SCAN", "program": "dft", "energy_above_hull_meV_per_atom": 10, "magnetic_order": "none"}, "notes_on_the_results": {"notes": ["Without the coupling, neither edge is a threefold level that lies clear of the other bands, so no split-off energy is given.", "The remaining notes are on the crystal's structure and ground state.", "The crystal lies 10 meV per atom above another structure of this formula, one from the Materials Project in space group P2_1/m."]}, "run_times": {"this_property": ["r²SCAN+SOC single point with band energies (56 atoms, 18 k-points, with a search for the band edges over many further k-points): 64 s on 16 vCPUs (AMD EPYC)."]}}